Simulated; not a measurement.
{"property": "core-level binding energies and their shifts (XPS)", "surface": "Si(100)-(2×1), with one H on each dimer atom", "species": "MoO2Cl2 (dichlorodioxomolybdenum), after a reaction on the surface. It is split into Cl2HMoO (with H from the slab, bonded to the surface's Si) and O (bonded to the surface's Si). Within the adsorbate 1 Mo–O bond opened. Within the slab 1 Si–Si and 1 Si–H bonds opened.", "structure_from": "r²SCAN+rVV10 in our DFT code relaxed it, after a search with a learned potential. That search was for the whole adsorbate and met this product on the way, so other products may lie lower, and the barrier to it wasn't calculated. In that functional it lies at -1.39 eV from the clean slab and the free adsorbate.", "series": ["Core levels of the products of the adsorption of compounds of Mo on Si(100)-(2×1), with one H on each dimer atom, changing the ligands", "Core levels of the products of the adsorption of MoO2Cl2 on H-ended (100) faces, changing the semiconductor", "Core levels of the products of the adsorption of MoO2Cl2 on H-ended Si, changing the face", "Core levels of the products of the adsorption of MoO2Cl2 on the metals, nitrides and oxides that meet in selective deposition, changing the surface", "Core levels of the products of the adsorption of MoO2Cl2 on Si(100), changing how the surface is ended"], "slab": "The slab was cut from the bulk crystal, with 7 atomic layers and an H-capped back. The lowest 2 layers and their H are held. Here its cell has 56 Si, 24 H, Mo, 2 O and 2 Cl in all, on 1.18 nm², which makes 0.85 of the added species per nm². This is the flat monohydride, whereas a wafer that was last cleaned in HF is rougher and richer in H.", "definition": "A binding energy is the energy that takes one electron out of that atom's core shell, with the other electrons relaxed and the nuclei held, as in the main line of an X-ray photoelectron spectrum (XPS). It counts from the clean face's vacuum level, with the substrate's own lines held where they are on the clean face, as spectra are aligned in practice. A measured spectrum counts from the sample's Fermi level, and so lies several eV lower, so it's the distances between the lines here, the substrate's included, that compare with one. A shift is this line less the other, so that a positive one is a higher binding energy. Its initial-state part is the change in the depth of the shell's Kohn–Sham level without a hole, and its final-state part is the rest, which is negative where the hole is better screened. Satellites, multiplets and vibrations are left out.", "method": "Plane-wave PAW DFT in VASP 6.6.1, in r²SCAN, HSE06 and PBEsol, all on that one structure, with a cutoff of 450 eV, real-space projectors, Gaussian smearing of 0.05 eV, a shifted 2×2 mesh, and the Coulomb kernel cut off across the vacuum. The PAW files are Si_GW, H, Mo_sv, O and Cl_GW. Each energy is the difference of two self-consistent total energies, with and without the hole (ΔSCF). The hole is spherical and has no spin, and the rest of the core is frozen. The runs have no spin. The electron leaves the slab. Our own classical correction turns the thin slab, with a hole in every cell, into a thick solid with one hole. It treats the hole as a charge in a layered dielectric (after Komsa and Pasquarello, Phys. Rev. Lett. 110, 095505, 2013), whose permittivity is the slab's own answer to a field in r²SCAN. With a hole the bands' fillings are held, with few or no empty bands, so VASP's warnings of too few bands and of their order are expected. The energy is minimised until a step gains under 3 meV, or for at most 16 steps (twice, if those still gain over 30), in PBEsol from the ground state's orbitals, and then in each other functional from the last one's. That aims at the state which grows out of the ground state, though where the hole pulls an empty level down, electrons can drift into it. HSE06 took one point of that mesh, plus r²SCAN's change from there to the whole mesh. Charges are Bader's, from critic2, and count the hole's own. They're only a rough guide to a shift, since a hole makes its atom's basin swell, and the border between two atoms of one element moves easily. So a species' gain of Bader electrons overstates what the hole draws from the slab, most of all where its atom is bonded to the surface. A bond here is a distance within about 0.4 Å of the sum of two covalent radii.", "scale": "", "known_errors": "Our lab check was on bare and ended faces of Si, Ge, diamond and SiC, small organic molecules on Si and Ge, and bare III–V faces. r²SCAN missed 31 measured shifts between two lines of one element in one sample by 0.12 eV on average, or 25% of their mean size (HSE06 by 0.12 eV and PBEsol by 0.14 eV), and by 0.6 at most, and had the right sign in 24 of the 25 of 0.2 eV or more. It missed 6 distances between lines of unlike elements by 0.17 eV on average, or 0.06% (HSE06 by 0.16 eV and PBEsol by 0.24 eV), and by 0.3 at most. In a change of those from one species or surface to another it missed by 0.23 eV, or 25% of the changes' mean size. That met our own marks. It had no case like this one, with such a species on this sort of substrate, so these values' errors may be larger. A transition metal's own line in a compound is less sure: r²SCAN missed 6 measured shifts of Ti, Cr, Fe and Co between gases by 0.45 eV on average, or 18% (HSE06 by 0.30 eV). The scale of Mo is set in a metallic crystal, and carries over to other materials less well. On such scales r²SCAN's binding energies of gases were off from measurements by -0.1 to +0.1 eV for Sn, -1.2 to -0.3 eV for Ti, -1.1 to -0.3 eV for Cr, +0.3 to +0.4 eV for Fe and +0.2 to +0.9 eV for Co (at most 0.3%), and no other element was tested. A distance between such a line and another element's has that error too, and shifts between like compounds should be surer. On the molecules by which we chose the PAW files, r²SCAN's shifts differed on average from those of all-electron PySCF, whose whole core relaxes, by 0.17 eV for Mo (3%; 4 molecules; 0.04 eV in the final-state part alone), 0.03 eV for O (2%; 8 molecules; 0.05 eV in the final-state part alone), 0.09 eV for Cl (3%; 7 molecules; 0.03 eV in the final-state part alone) and 0.18 eV for Si (7%; 6 molecules; 0.11 eV in the final-state part alone). In tests on a few insulators and semiconductors, a line moved by 0.03 eV on average and 0.16 at most with the holes twice as far apart, at the same coverage (21 holes, in PBEsol); by 0.03 eV on average and 0.10 at most with a thicker slab (9 holes, in PBEsol); by 0.01 eV on average and 0.08 at most with a finer k-mesh (15 holes, in PBEsol); by 0.03 eV on average and 0.13 at most with a cutoff of 600 eV and exact projectors (9 holes, in r²SCAN). No shift of a surface species from a free molecule was checked against measurements, and such a one also has the error of the face's vacuum level. The lines are for this coverage, and include the field of the species in the other cells. In three PBEsol tests outside metals, a quarter of the coverage moved a line by 0.14 to 0.37 eV, or 14 to 27% of the species' change to the vacuum level. A line also depends on its structure: bonds 0.02 Å shorter moved one molecule's Hf 4f by 0.22 eV.", "substrate": {"about": "Its own lines are of a hole on one atom near the clean slab's middle, which is only 4 Å under its outermost atoms, moved by their initial-state shifts to the mean of that element's atoms there.", "binding_energy_eV": {"Si 2p3/2": {"r²SCAN": 103.85, "HSE06": 103.91, "PBEsol": 103.99}}, "standard_deviation_of_those_atoms'_levels_in_r²SCAN_eV": {"Si": 0.17}, "electronic_permittivity_in_the_slab's_middle_in_r²SCAN": 11.3, "change_of_the_vacuum_level_from_the_clean_face's_in_r²SCAN_eV": 0.27}, "lines": [{"line": "Mo 3d5/2", "atom": "Mo1", "which_is": "Mo in Cl2HMoO, bonded to O, H and 2 Cl, and to Si of the surface", "atoms_like_it_with_itself": 1, "bond_lengths_ang": {"O": [1.66], "H": [1.7], "Cl": [2.27, 2.27], "surface Si": [2.54]}, "height_over_the_clean_face's_outermost_heavy_atom_ang": 2.2, "doubt": "Its energy was slow to settle, probably as electrons drifted into a level that the hole pulls down. So every functional's value may include some or all of that transfer, and a measured line may be split, or lie higher. The functionals differ by over 1 eV, which is far more than usual.", "binding_energy_eV": {"r²SCAN": 234.88, "HSE06": 235.47, "PBEsol": 234.44}, "shifts": [{"from": "free MoO2Cl2's Mo bonded to 2 O and 2 Cl", "eV": {"r²SCAN": -4.73, "HSE06": -4.81, "PBEsol": -4.7}, "initial-state_part_in_r²SCAN_eV": -1.43, "final-state_part_in_r²SCAN_eV": -3.3}], "in_r²SCAN": {"bader_charge_without_and_with_the_hole_e": [1.73, 1.34], "species'_gain_of_bader_electrons_with_the_hole": 0.8, "correction_for_the_hole's_images_already_included_eV": 2.38}}, {"line": "O 1s", "atom": "O2", "which_is": "O, bonded to 2 Si of the surface", "atoms_like_it_with_itself": 1, "bond_lengths_ang": {"surface Si": [1.65, 1.65]}, "height_over_the_clean_face's_outermost_heavy_atom_ang": 0.6, "binding_energy_eV": {"r²SCAN": 535.77, "HSE06": 535.71, "PBEsol": 535.8}, "shifts": [{"from": "free MoO2Cl2's O bonded to Mo", "eV": {"r²SCAN": -2.62, "HSE06": -2.73, "PBEsol": -2.67}, "initial-state_part_in_r²SCAN_eV": -1.46, "final-state_part_in_r²SCAN_eV": -1.16}], "in_r²SCAN": {"bader_charge_without_and_with_the_hole_e": [-1.64, -0.96], "species'_gain_of_bader_electrons_with_the_hole": 0.1, "correction_for_the_hole's_images_already_included_eV": 2.5}}, {"line": "Cl 2p3/2", "atom": "Cl3", "which_is": "Cl in Cl2HMoO, bonded to Mo", "atoms_like_it_with_itself": 2, "bond_lengths_ang": {"Mo": [2.27]}, "height_over_the_clean_face's_outermost_heavy_atom_ang": 3.2, "doubt": "Its energy was slow to settle, probably as electrons drifted into a level that the hole pulls down. So every functional's value may include some or all of that transfer, and a measured line may be split, or lie higher. ", "binding_energy_eV": {"r²SCAN": 203.69, "HSE06": 203.78, "PBEsol": 203.71}, "shifts": [{"from": "free MoO2Cl2's Cl bonded to Mo", "eV": {"r²SCAN": -2.85, "HSE06": -2.81, "PBEsol": -2.85}, "initial-state_part_in_r²SCAN_eV": -0.79, "final-state_part_in_r²SCAN_eV": -2.06}], "in_r²SCAN": {"bader_charge_without_and_with_the_hole_e": [-0.49, 0.1], "species'_gain_of_bader_electrons_with_the_hole": 0.4, "correction_for_the_hole's_images_already_included_eV": 2.8}}, {"line": "O 1s", "atom": "O4", "which_is": "O in Cl2HMoO, bonded to Mo", "atoms_like_it_with_itself": 1, "bond_lengths_ang": {"Mo": [1.66]}, "height_over_the_clean_face's_outermost_heavy_atom_ang": 2.6, "doubt": "Its energy was slow to settle, probably as electrons drifted into a level that the hole pulls down. So every functional's value may include some or all of that transfer, and a measured line may be split, or lie higher. ", "binding_energy_eV": {"r²SCAN": 535.84, "HSE06": 535.93, "PBEsol": 535.94}, "shifts": [{"from": "free MoO2Cl2's O bonded to Mo", "eV": {"r²SCAN": -2.56, "HSE06": -2.51, "PBEsol": -2.53}, "initial-state_part_in_r²SCAN_eV": -0.05, "final-state_part_in_r²SCAN_eV": -2.51}], "in_r²SCAN": {"bader_charge_without_and_with_the_hole_e": [-0.75, -0.52], "species'_gain_of_bader_electrons_with_the_hole": 0.6, "correction_for_the_hole's_images_already_included_eV": 2.57}}, {"line": "Si 2p3/2", "atom": "Si5", "which_is": "surface Si bonded to 2 Si, and to O and Mo of the species", "atoms_like_it_with_itself": 1, "bond_lengths_ang": {"Si": [2.37, 2.37], "species O": [1.65], "species Mo": [2.54]}, "height_over_the_clean_face's_outermost_heavy_atom_ang": 0.1, "binding_energy_eV": {"r²SCAN": 104.98, "HSE06": 105.12, "PBEsol": 104.98}, "shifts": [{"from": "the substrate's own line", "eV": {"r²SCAN": 1.13, "HSE06": 1.21, "PBEsol": 0.99}, "initial-state_part_in_r²SCAN_eV": 0.76, "final-state_part_in_r²SCAN_eV": 0.37}], "in_r²SCAN": {"bader_charge_without_and_with_the_hole_e": [1.03, 0.04], "correction_for_the_hole's_images_already_included_eV": 2.51}}, {"line": "Si 2p3/2", "atom": "Si6", "which_is": "surface Si bonded to H and 2 Si, and to O of the species", "atoms_like_it_with_itself": 1, "bond_lengths_ang": {"H": [1.49], "Si": [2.34, 2.35], "species O": [1.65]}, "height_over_the_clean_face's_outermost_heavy_atom_ang": 0.0, "binding_energy_eV": {"r²SCAN": 104.93, "HSE06": 104.97, "PBEsol": 104.91}, "shifts": [{"from": "the substrate's own line", "eV": {"r²SCAN": 1.08, "HSE06": 1.06, "PBEsol": 0.92}, "initial-state_part_in_r²SCAN_eV": 0.43, "final-state_part_in_r²SCAN_eV": 0.65}], "in_r²SCAN": {"bader_charge_without_and_with_the_hole_e": [1.44, 0.48], "correction_for_the_hole's_images_already_included_eV": 2.43}}], "agreement_of_the_functionals": {"shifts_whose_sign_they_agree_on": 6, "shifts_whose_sign_they_disagree_on": 0, "their_mean_span": "0.11 eV, or 5% of the shifts' mean size"}, "clean_face's_top_atoms'_binding_energies_in_r²SCAN_eV": ["Si bonded to H and 3 Si, 0.0 Å deep: 104.12", "Si bonded to 4 Si, 1.2 Å deep: 103.87"], "structure": {"about": "In Å, with z along the outward normal. The atoms with lines are numbered, and the rest of the species and the slab's nearest atoms follow.", "cell_ang": [[10.872, 0.0, 0.0], [0.0, 10.872, 0.0], [0.0, 0.0, 23.0]], "atoms": ["Mo1 0.00 0.00 0.00", "O2 1.86 -2.32 -1.69", "Cl3 1.87 -0.84 0.98", "O4 -1.40 -0.83 0.32", "Si5 0.80 -1.14 -2.12", "Si6 3.01 -3.38 -2.21", "H -0.36 0.42 -1.60", "Cl 0.09 2.25 0.29", "H 3.63 -4.01 -1.01", "Si 1.81 -4.92 -3.51", "Si 4.56 -2.16 -3.47", "Si 1.95 0.46 -3.44", "Si -0.81 -2.24 -3.45", "H -2.50 2.00 -0.84", "H 0.41 4.82 -0.84", "Si -2.77 2.39 -2.25", "H -2.09 -3.70 -0.85", "Si -0.93 3.30 -3.42", "H 3.39 1.76 -0.84", "Si 0.50 1.88 -4.69"]}, "run_times": ["the ground state of a slab in VASP, in PBEsol and then r²SCAN, with its answer to a field (85 atoms): 385 s on 16 vCPUs (Intel Xeon).", "the ground state of a slab in VASP, in PBEsol and then r²SCAN and then HSE06 (85 atoms): 601 s on 16 vCPUs (AMD EPYC).", "a core hole of a slab in VASP, in PBEsol and then r²SCAN, 6 runs (85 atoms): 206 to 470 s each on 16 vCPUs (AMD EPYC, Intel Xeon).", "a core hole of a slab in VASP, in PBEsol and then r²SCAN and then HSE06, 6 runs (85 atoms): 505 to 868 s each on 16 vCPUs (AMD EPYC)."]}